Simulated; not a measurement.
{"title": "Dissociative adsorption, on bare Ag(111): WCl₅ dissociates at its bond to Cl", "sort": "dissociative adsorption", "process": "Steps of this sort occur in chemical vapour and atomic layer deposition. These molecules and this surface are one of many combinations that were calculated for comparison, and need not be a working process.", "equation": "WCl₅ → WCl₄* + Cl*", "notation": "A star marks what is bound to the surface.", "surface": "bare Ag(111)", "molecules": ["WCl₅, tungsten pentachloride"], "series": [{"series": "on several surfaces: WCl₅ dissociates at its bond to Cl", "what_changes": "the surface", "here": "bare Ag(111)"}, {"series": "on bare Ag(111): MCl₅ dissociates at its bond to Cl", "what_changes": "the central atom M", "here": "W"}], "method": {"slab": "The slab was cut from the bulk crystal, with 4 atomic layers. The lowest 2 are held at the bulk's places. The cell has r²SCAN+rVV10's own lattice constants. For this record DFT relaxed all but the 32 held atoms of the slab's 64 (Ag₆₄), in a periodic cell of 11.53 by 11.53 Å at 120° (1.15 nm²) that is 25 Å high.", "dft": "Plane-wave PAW DFT in our DFT code, with a cutoff of 510 eV (around which the plane waves fade out), a 4×4 mesh of k-points shifted from Γ by 0.5 and 0.5 of a step, Gaussian smearing of 0.2 eV and a dipole correction. Each gas is one molecule in a box, at the same cutoff. Structures were converged on r²SCAN+rVV10's own forces, to 0.03 eV/Å unless a doubt says otherwise, by our optimiser, in which a learned potential only chooses the next point. Each energy is then a single point with a search for lower electronic states, magnetic ones included. The values in rev-vdW-DF2 and RPBE are such single points on r²SCAN+rVV10's structures, and not those methods' own minima or saddles. RPBE has no dispersion term, so can put a state that dispersion binds, as it does a large adsorbed molecule, far too high.", "search": "Paths were searched with the potential PET-MAD (PET-MAD-S 1.6, learned from r²SCAN without spin), with D3(BJ) added. From 6 choices of reacting atoms it relaxed 224 poses with the bonds half made, tried to climb from 32 of them to saddles, and drove the bonds from 20 other starts, and found 28 paths, repeats included. The choices were of these sorts: over one Ag atom; with the molecule's W brought to an Ag atom bonded to nine Ag, and its Cl to an Ag atom bonded to nine Ag; with only the ligand brought to an Ag atom bonded to nine Ag. A second learned potential made 168 further searches for saddles and relaxed 200 poses of the adsorbed gas. 10 of the lowest paths were then tried in DFT. The record gives one that runs downhill from the gas if there is one, and otherwise the lowest, preferring those without side reactions. Each saddle has a negative curvature in DFT, and was followed down on both sides. A lower path, or another reaction altogether, may exist. Any barrier between the gas and the path's start wasn't searched for in DFT.", "zero_point_terms": "They are harmonic, from the vibrations of 7 atoms at and around the reacting bonds, with all the others held. Each is for r²SCAN+rVV10's own states, and needn't suit a method whose value is between others.", "warnings": "The optimiser's points go through the program's interface for dynamics, which can warn of a trajectory's energy whenever the search jumps to an unrelated structure. A real change of electronic state at a given structure shows against its single point, and is then listed as a doubt."}, "known_errors": ["This sort of step missed our check against measurements. Against 10 barriers from the gas to the dissociation of H₂, CH₄ and NH₃ on elemental metals, derived from experiments, r²SCAN+rVV10 was off by 0.34 eV on average (55% of their mean size), and too low in 9. Of 24 differences over 0.3 eV between those cases, r²SCAN+rVV10 had the right sign in 24, and was off by 0.26 eV (35%) on average. Most of the references are for a rigid face, where ours relaxes. That of H₂ on Ru is on the way in from the gas, where ours is a later saddle. No precursor was checked.", "In 97 random steps of this kind, searched with one potential, a second search with twice the tries found a path more than 0.1 eV lower, or one with no barrier, in 16, where barriers averaged 0.9 eV. Three slower ones hadn't ended, and neither search can find a mechanism that wasn't among its routes.", "On our structures, mostly of non-metals, VASP's single points repeated 133 of r²SCAN+rVV10's barriers to 0.008 eV on average (1% of their mean size), and 159 reaction energies to 0.012 eV (1%). A finer k-mesh moved such values by under 0.01 eV on average (under 1%), and by 0.17 eV at most.", "Energies are electronic ones, extrapolated to no smearing, with no zero-point, thermal or entropy terms and no spin–orbit coupling. They hold for this slab and coverage, and the slab's size wasn't varied for this case."], "reacting_bonds": {"site_and_mechanism": "with only the ligand brought to an Ag atom bonded to nine Ag", "bonds_to_break": ["W65–Cl67"], "pairs_that_the_search_drew_together": ["Cl67–Ag53"]}, "outcome": "One saddle was found on the path.", "values": [{"quantity": "barrier", "definition": "The energy of the saddle less that of the path's start.", "eV": {"r²SCAN+rVV10": 0.39, "rev-vdW-DF2": 0.43, "RPBE": 0.4}, "agreement": "The slab's 2 methods with dispersion span 0.04 eV, or 10% of r²SCAN+rVV10's value.", "zero_point_term_to_add_eV": {"r²SCAN+rVV10": -0.01}}, {"quantity": "saddle's energy from the gas", "definition": "The energy of the saddle less that of the reactants apart. It's negative where the saddle lies below the gas's level.", "eV": {"r²SCAN+rVV10": -1.67, "rev-vdW-DF2": -0.81, "RPBE": 0.82}, "agreement": "The slab's 2 methods with dispersion agree on the sign, and span 0.86 eV, or 51% of r²SCAN+rVV10's value. RPBE, without dispersion, has the opposite sign to r²SCAN+rVV10.", "zero_point_term_to_add_eV": {"r²SCAN+rVV10": -0.01}}, {"quantity": "reverse barrier", "definition": "The energy of the saddle less that of the path's end.", "eV": {"r²SCAN+rVV10": 0.16, "rev-vdW-DF2": 0.26, "RPBE": 0.14}, "agreement": "The slab's 2 methods with dispersion span 0.10 eV, or 62% of r²SCAN+rVV10's value.", "zero_point_term_to_add_eV": {"r²SCAN+rVV10": 0.0}}, {"quantity": "largest rise", "definition": "Each method's own largest rise from one state to a later one, between the reactants and the products, among the states that it calculated. In r²SCAN+rVV10 it's from the path's start to the saddle.", "eV": {"r²SCAN+rVV10": 0.39, "rev-vdW-DF2": 0.43, "RPBE": 0.82}, "agreement": "The slab's 2 methods with dispersion span 0.04 eV, or 10% of r²SCAN+rVV10's value.", "zero_point_term_to_add_eV": {"r²SCAN+rVV10": -0.01}}, {"quantity": "adsorption energy", "definition": "The energy of the path's start less that of the reactants apart. It's negative where the gas binds, before it reacts. Only places near the reacting sites were searched.", "eV": {"r²SCAN+rVV10": -2.06, "rev-vdW-DF2": -1.25, "RPBE": 0.42}, "agreement": "The slab's 2 methods with dispersion agree on the sign, and span 0.81 eV, or 39% of r²SCAN+rVV10's value. RPBE, without dispersion, has the opposite sign to r²SCAN+rVV10.", "zero_point_term_to_add_eV": {"r²SCAN+rVV10": 0.0}}, {"quantity": "reaction energy", "definition": "The energy of the path's end less that of the reactants apart. It's negative where the step releases energy. The product is the minimum in which this path ends, and may not be the lowest.", "eV": {"r²SCAN+rVV10": -1.83, "rev-vdW-DF2": -1.07, "RPBE": 0.67}, "agreement": "The slab's 2 methods with dispersion agree on the sign, and span 0.76 eV, or 42% of r²SCAN+rVV10's value. RPBE, without dispersion, has the opposite sign to r²SCAN+rVV10.", "zero_point_term_to_add_eV": {"r²SCAN+rVV10": -0.01}}, {"quantity": "reaction energy to the lowest product found", "definition": "The same equation's energy, to the lowest product of a separate search over sites and conformers, which a learned potential proposed and DFT relaxed. No path to that product was calculated. This case's series take this value. Its route or site, before it relaxed: with only the ligand brought to an Ag atom bonded to nine Ag. In it W65 is bonded to Cl68, Cl66, Cl69, Cl70 and Ag55; Cl67 is bonded to Ag49, Ag53 and Ag52.", "eV": {"r²SCAN+rVV10": -1.98, "rev-vdW-DF2": -1.1, "RPBE": 0.69}, "agreement": "The slab's 2 methods with dispersion agree on the sign, and span 0.88 eV, or 44% of r²SCAN+rVV10's value. RPBE, without dispersion, has the opposite sign to r²SCAN+rVV10."}], "rate_constants": {"about": "log₁₀ of rates in s⁻¹ over one saddle at one site, by harmonic transition-state theory. Each takes its method's energies, and r²SCAN+rVV10's quantum vibrations of the atoms that the zero-point terms cover, with those under 50 cm⁻¹ raised to that. The spread is that of the methods with dispersion. It isn't the whole error, since tunnelling, other paths, anharmonic motion and the other atoms' entropy are left out. None is given where a barrier is too low for the theory, or from a molecule that the method binds by under 3kT. They haven't been checked against measurements, and aren't rates of growth or etching.", "tables": [{"of": "From the path's start over the saddle. The molecule can desorb instead, so this doesn't rank gases by how readily they react.", "rates": [{"celsius": 100, "log10_per_second": {"r²SCAN+rVV10": 7.4, "rev-vdW-DF2": 6.8, "RPBE": null}, "spread_in_decades": 0.6}, {"celsius": 200, "log10_per_second": {"r²SCAN+rVV10": 8.5, "rev-vdW-DF2": 8.0, "RPBE": null}, "spread_in_decades": 0.5}, {"celsius": 300, "log10_per_second": {"r²SCAN+rVV10": 9.2, "rev-vdW-DF2": 8.8, "RPBE": null}, "spread_in_decades": 0.4}, {"celsius": 400, "log10_per_second": {"r²SCAN+rVV10": 9.7, "rev-vdW-DF2": 9.4, "RPBE": null}, "spread_in_decades": 0.3}]}, {"of": "Backwards from the path's end over the saddle.", "rates": [{"celsius": 100, "log10_per_second": {"r²SCAN+rVV10": 9.9, "rev-vdW-DF2": 8.6, "RPBE": 10.2}, "spread_in_decades": 1.3}, {"celsius": 200, "log10_per_second": {"r²SCAN+rVV10": 10.4, "rev-vdW-DF2": 9.4, "RPBE": 10.6}, "spread_in_decades": 1.0}, {"celsius": 300, "log10_per_second": {"r²SCAN+rVV10": 10.7, "rev-vdW-DF2": 9.8, "RPBE": 10.8}, "spread_in_decades": 0.9}, {"celsius": 400, "log10_per_second": {"r²SCAN+rVV10": 10.9, "rev-vdW-DF2": 10.2, "RPBE": 11.0}, "spread_in_decades": 0.7}]}]}, "states": {"about": "All of these are r²SCAN+rVV10's, unless a key names another method. An atom's number is its place in the cell, and a bonded neighbour is any atom within about 1.3 times the sum of the covalent radii, which at a saddle can be a mere contact. Energies count from the surface before the step, with any arriving gas far away. An imaginary wavenumber is from DFT's curvature along a direction that the optimiser's model gave, so its size is a lower limit. Atoms' moments are Hirshfeld's. Where a molecule has no bound empty level, its LUMO is a state of its box. A d band's centre is taken from 10 eV below the Fermi level to 5 eV above. The dipole is the whole cell's, and is positive where its positive end is on top.", "in_order": [{"state": "the surface before the step", "is": "a minimum", "bonded_neighbours_Å": {"Ag53": "9 Ag at 2.87 to 2.88"}, "bader_charges_e": {"Ag53": -0.02}, "work_function_eV": 4.51, "d_band_centres_from_the_fermi_level_eV": {"Ag53": -4.42}, "dipole_e_Å": 0.0}, {"state": "the arriving gas", "is": "a molecule of WCl₅", "lengths_Å": {"W65–Cl67": 2.24}, "bonded_neighbours_Å": {"W65": "Cl70 2.23, Cl69 2.23, Cl67 2.24, Cl68 2.31, Cl66 2.31", "Cl67": "W65 2.24"}, "bader_charges_e": {"W65": 2.25, "Cl67": -0.43}, "moments_muB": {"molecule": 1.0, "W65": 0.74}, "homo_lumo_gap_eV": {"r²SCAN+rVV10": 0.53}}, {"state": "the path's start", "is": "a minimum", "energy_eV": -2.06, "lengths_Å": {"W65–Cl67": 2.49, "Cl67–Ag53": 2.71}, "bonded_neighbours_Å": {"Ag53": "Cl67 2.71, 9 Ag at 2.84 to 2.93", "W65": "Cl69 2.27, Cl68 2.36, Cl70 2.36, Cl67 2.49, Cl66 2.49, Ag56 2.87", "Cl67": "W65 2.49, Ag53 2.71, Ag52 2.79"}, "bader_charges_e": {"Ag53": 0.12, "W65": 1.77, "Cl67": -0.57, "sum over the atoms from the gas": -0.97}, "moments_muB": {"cell": 2.5, "Ag53": 0.01, "W65": 1.9, "Cl67": 0.08}, "work_function_eV": 5.5, "dipole_e_Å": -0.61, "other_bonds_since_the_reactants": "Ag51–Cl66, Ag52–Cl67, Ag55–Cl66, Ag56–W65, Ag57–Cl68 and Ag60–Cl70 formed"}, {"state": "the saddle", "is": "a saddle", "energy_eV": -1.67, "lengths_Å": {"W65–Cl67": 3.42, "Cl67–Ag53": 2.6}, "imaginary_wavenumber_per_cm": 77, "bonded_neighbours_Å": {"Ag53": "Cl67 2.60, 9 Ag at 2.82 to 3.02", "W65": "Cl69 2.26, Cl70 2.30, Cl68 2.36, Cl66 2.49, Ag56 2.77", "Cl67": "Ag52 2.60, Ag53 2.60, Ag49 2.83"}, "bader_charges_e": {"Ag53": 0.15, "W65": 1.67, "Cl67": -0.56, "sum over the atoms from the gas": -1.04}, "moments_muB": {"cell": 2.47, "Ag53": 0.0, "W65": 1.91, "Cl67": 0.01}, "work_function_eV": 5.38, "dipole_e_Å": -0.54, "other_bonds_since_the_reactants": "Ag49–Cl67, Ag51–Cl66, Ag52–Cl67, Ag55–Cl66, Ag56–W65, Ag57–Cl68 and Ag60–Cl70 formed"}, {"state": "the path's end", "is": "a minimum", "energy_eV": -1.83, "lengths_Å": {"W65–Cl67": 4.68, "Cl67–Ag53": 2.64}, "bonded_neighbours_Å": {"Ag53": "Cl67 2.64, 9 Ag at 2.84 to 3.00", "W65": "Cl69 2.26, Cl70 2.34, Cl68 2.39, Cl66 2.43, Ag56 2.74, Ag55 3.07, Ag60 3.12", "Cl67": "Ag49 2.56, Ag52 2.63, Ag53 2.64"}, "bader_charges_e": {"Ag53": 0.16, "W65": 1.58, "Cl67": -0.53, "sum over the atoms from the gas": -1.15}, "moments_muB": {"cell": 2.19, "Ag53": 0.0, "W65": 1.67, "Cl67": 0.0}, "work_function_eV": 5.32, "dipole_e_Å": -0.5, "other_bonds_since_the_reactants": "Ag49–Cl67, Ag52–Cl67, Ag55–W65, Ag55–Cl66, Ag56–W65, Ag57–Cl68, Ag60–W65 and Ag60–Cl70 formed"}]}, "structures": {"about": "Positions in Å of the reacting groups and the atoms that hold them, with the vacuum along +z. The slab is periodic in its plane, so two bonded atoms may be printed a cell apart. The minima and saddles are r²SCAN+rVV10's.", "the path's start": "Ag49 -0.03 6.67 13.02; Ag51 2.85 1.65 13.06; Ag52 1.41 4.15 13.07; Ag53 2.85 6.70 13.05; Ag55 5.78 1.62 13.05; Ag56 4.34 4.18 12.93; Ag57 5.77 6.67 13.05; Ag60 7.22 4.16 13.06; W65 4.98 4.59 15.69; Cl66 4.40 2.19 15.32; Cl67 2.61 5.25 15.34; Cl68 5.59 6.87 15.67; Cl69 4.41 4.24 17.86; Cl70 7.27 3.99 15.69", "the saddle": "Ag49 -0.02 6.67 13.08; Ag51 2.86 1.63 13.07; Ag52 1.42 4.09 13.04; Ag53 2.91 6.72 13.03; Ag55 5.77 1.64 13.07; Ag56 4.31 4.20 12.94; Ag57 5.79 6.67 13.07; Ag60 7.20 4.16 13.06; W65 4.88 4.51 15.64; Cl66 4.40 2.08 15.37; Cl67 1.70 5.67 15.08; Cl68 5.29 6.84 15.68; Cl69 3.70 4.37 17.56; Cl70 7.11 4.01 15.77", "the path's end": "Ag49 -0.09 6.72 13.04; Ag51 2.86 1.66 13.08; Ag52 1.44 4.11 13.08; Ag53 2.91 6.69 13.08; Ag55 5.76 1.66 13.01; Ag56 4.32 4.11 12.95; Ag57 5.77 6.67 13.09; Ag60 7.23 4.16 13.04; W65 5.32 3.51 15.42; Cl66 5.72 1.12 15.57; Cl67 1.30 5.89 15.02; Cl68 5.07 5.88 15.59; Cl69 3.35 3.14 16.47; Cl70 7.62 3.78 15.71"}, "run_times": ["search for the step's paths with the learned potential PET-MAD and D3(BJ) (70 atoms): 2,568 s on 16 vCPUs (AMD EPYC).", "first guesses at the step's saddles with the learned potential PET-MAD and D3(BJ) (70 atoms): 379 s on 16 vCPUs (AMD EPYC).", "searches for saddles and their ends with a learned potential, and not DFT, 3 runs (70 atoms): 20 to 55 s each on one shared H100.", "turning groups about their bonds, with no energies: 2 s on 4 vCPUs (Intel Xeon).", "relaxations with a learned potential, and not DFT, 2 runs (70 atoms): 21 to 29 s each on one shared H100.", "checks of the proposed structures with the learned potential PET-MAD and D3(BJ), 2 runs (70 atoms): 24 to 85 s each on 8 vCPUs (AMD EPYC, Intel Xeon).", "r²SCAN+rVV10 relaxation in our DFT code, with the learned potential PET-MAD choosing the steps (64 atoms): 138 s on 16 vCPUs (AMD EPYC).", "r²SCAN+rVV10 single point in our DFT code, with a search for lower electronic states (64 atoms): 786 s on 16 vCPUs (Intel Xeon).", "r²SCAN+rVV10 relaxation of a molecule in our DFT code, with the learned potential PET-MAD choosing the steps (6 atoms): 114 s on 8 vCPUs (AMD EPYC).", "r²SCAN+rVV10 single point of a molecule in our DFT code, with a search for lower electronic states (6 atoms): 55 s on 8 vCPUs (AMD EPYC).", "r²SCAN+rVV10 search for saddles and their ends in our DFT code, with the learned potential PET-MAD choosing the steps (70 atoms): 9,762 s on 32 vCPUs (AMD EPYC).", "r²SCAN+rVV10 single point in our DFT code, with a search for lower electronic states, 10 runs (70 atoms): 371 to 642 s each on 32 vCPUs (AMD EPYC, Intel Xeon).", "r²SCAN+rVV10 relaxation in our DFT code, with the learned potential PET-MAD choosing the steps, 7 runs (70 atoms): 329 to 1,104 s each on 32 vCPUs (AMD EPYC).", "search for the lowest product with the learned potential PET-MAD and D3(BJ) (70 atoms): 399 s on 16 vCPUs (AMD EPYC).", "rev-vdW-DF2 single point in our DFT code, with a search for lower electronic states (70 atoms): 250 s on 32 vCPUs (AMD EPYC).", "RPBE single point in our DFT code, with a search for lower electronic states (70 atoms): 205 s on 32 vCPUs (AMD EPYC).", "rev-vdW-DF2 single point of a molecule in our DFT code, with a search for lower electronic states (6 atoms): 60 s on 8 vCPUs (AMD EPYC).", "RPBE single point of a molecule in our DFT code, with a search for lower electronic states (6 atoms): 35 s on 8 vCPUs (AMD EPYC).", "rev-vdW-DF2 single point in our DFT code, with a search for lower electronic states (64 atoms): 1,574 s on 16 vCPUs (Intel Xeon).", "RPBE single point in our DFT code, with a search for lower electronic states (64 atoms): 265 s on 16 vCPUs (AMD EPYC).", "rev-vdW-DF2 single points on 3 structures in our DFT code, with a search for lower electronic states (70 atoms): 563 s on 32 vCPUs (AMD EPYC).", "RPBE single points on 3 structures in our DFT code, with a search for lower electronic states (70 atoms): 1,397 s on 32 vCPUs (Intel Xeon).", "r²SCAN+rVV10 force constants by finite differences in our DFT code, 3 runs (70 atoms): 2,885 to 4,725 s each on 32 vCPUs (AMD EPYC, Intel Xeon).", "r²SCAN+rVV10 force constants by finite differences in our DFT code (6 atoms): 316 s on 8 vCPUs (AMD EPYC).", "r²SCAN+rVV10 force constants by finite differences in our DFT code (64 atoms): 374 s on 16 vCPUs (Intel Xeon)."]}